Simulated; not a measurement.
{"formula": "Tl4GeSiSe6", "space_group": "P1", "property": "electric field gradients and quadrupole couplings", "method": {"name": "r²SCAN+rVV10", "program": "dft", "known_error": "In our tests on 74 crystals, 83 quadrupole couplings of various elements lay typically 10% from the measured ones, and within 25% four times in five, though small ones can be far off."}, "notes": ["The gradients are for atoms at rest. Vzz is the tensor's principal value of largest size. A coupling is the size of eQVzz/h, for the isotope's tabulated quadrupole moment Q (Stone, IAEA, INDC(NDS)-0833, 2021). A site's number counts its element's sites in the structure's order.", "Spin–orbit coupling is left out, which can move the gradients at and beside Tl. In our tests it moved some heavy elements' by next to nothing, and Bi's in Bi₂Se₃ by over half.", "We haven't compared a gradient at Tl1, Tl2, Tl3 and Tl4 with measurement, so the known error doesn't cover it.", "The remaining notes are on the crystal's structure and ground state.", "The gap in r²SCAN+rVV10 is typically 20 to 30% too narrow, by our tests."], "caution": "Some of these results are doubtful; see the notes after them.", "structure": {"cell": {"a": 6.885, "b": 6.84, "c": 8.713, "alpha": 91.09, "beta": 68.76, "gamma": 66.8}, "sites": [["Tl", "1a", 0, 0, 0], ["Tl", "1a", 0.1368, 0.2649, 0.4369], ["Tl", "1a", 0.6326, 0.6215, 0.2258], ["Tl", "1a", 0.7756, 0.8828, 0.6642], ["Ge", "1a", 0.4544, 0.4885, 0.6471], ["Si", "1a", 0.3177, 0.3938, 0.0164], ["Se", "1a", 0.1142, 0.4689, 0.8451], ["Se", "1a", 0.1291, 0.6552, 0.2442], ["Se", "1a", 0.3674, 0.8394, 0.6001], ["Se", "1a", 0.3998, 0.0559, 0.0654], ["Se", "1a", 0.6528, 0.4087, 0.8332], ["Se", "1a", 0.6538, 0.2158, 0.413]], "relaxed_in": "r²SCAN+rVV10", "starting_structure": "a calculated one from the Open Quantum Materials Database"}, "values": {"sites": {"Tl1": {"Vzz_1e21_V_per_m2": 7.9, "asymmetry": 0.85}, "Tl2": {"Vzz_1e21_V_per_m2": -10.2, "asymmetry": 0.31}, "Tl3": {"Vzz_1e21_V_per_m2": -9.22, "asymmetry": 0.11}, "Tl4": {"Vzz_1e21_V_per_m2": 7.98, "asymmetry": 0.93}, "Ge": {"Vzz_1e21_V_per_m2": -6.13, "asymmetry": 0.77, "Vzz_axis": "at 30° to its shortest bond (to Se)", "isotope": "73Ge", "quadrupole_coupling_size_MHz": 29.1, "highest_NQR_line_MHz": 4.6}, "Si": {"Vzz_1e21_V_per_m2": -2.11, "asymmetry": 0.9}, "Se1": {"Vzz_1e21_V_per_m2": -28.6, "asymmetry": 0.6}, "Se2": {"Vzz_1e21_V_per_m2": 22.7, "asymmetry": 0.14}, "Se3": {"Vzz_1e21_V_per_m2": 31.4, "asymmetry": 0.15}, "Se4": {"Vzz_1e21_V_per_m2": 21.9, "asymmetry": 0.24}, "Se5": {"Vzz_1e21_V_per_m2": -28.2, "asymmetry": 0.59}, "Se6": {"Vzz_1e21_V_per_m2": 32.7, "asymmetry": 0.1}}}, "ground_state": {"method": "r²SCAN+rVV10", "program": "dft", "energy_above_hull_meV_per_atom": 0, "magnetic_order": "none"}, "notes_on_the_results": {"notes": ["By Löwdin's projections, Ge's p orbital along the axis of Vzz holds 0.79 electrons, and the two across it 0.74 each on average. These counts move charge from anions to cations, so they compare only between sites with like neighbours, and to about 0.03 electron. In our tests an imbalance of under 0.2 electron followed the gradient poorly.", "Where the asymmetry is near 1, Vzz's sign and axis say little."]}, "run_times": {"this_property": ["r²SCAN+rVV10 single point with electric field gradients (12 atoms, 120 k-points): 24 s on 16 vCPUs (Intel Xeon).", "r²SCAN+rVV10 single point (12 atoms, 120 k-points): 50 s on 16 vCPUs (Intel Xeon).", "Together these used 20 vCPU-minutes."]}}